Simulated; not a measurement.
{"formula": "CsFe(SO4)2", "space_group": "P-3", "property": "electric field gradients and quadrupole couplings", "method": {"name": "r²SCAN+U (U = 2.5 eV on Fe)", "program": "dft", "known_error": "In our tests on 74 crystals, none a known magnet or with a U, 83 quadrupole couplings lay typically 10% from the measured ones, but small ones can be far off, and in four salts with nearly degenerate d orbitals Fe's Mössbauer splittings were mostly 1.6 to 3 times too large."}, "notes": ["The gradients are for atoms at rest. Vzz is the tensor's principal value of largest size. A coupling is the size of eQVzz/h, for the isotope's tabulated quadrupole moment Q (Stone, IAEA, INDC(NDS)-0833, 2021). A site's number counts its element's sites in the structure's order.", "The gradients are those of the magnetic state, whose order, uneven filling of the orbitals or slight distortion can give a site a gradient or an asymmetry that the structure's symmetry forbids. Where it makes a site's atoms differ, the largest is given. An NQR line leaves out the hyperfine field of that order, which would split it.", "The remaining notes are on the crystal's structure and ground state.", "In our tests on oxides, the gap in r²SCAN with a U missed measured ones by 0.5 eV on average, and was about as often too wide as too narrow.", "r²SCAN+U can choose the wrong magnetic order, or give one to a crystal that really has none."], "structure": {"cell": {"a": 4.914, "c": 8.817}, "sites": [["Cs", "1a", 0, 0, 0], ["Fe", "1b", 0, 0, 0.5], ["S", "2d", "1/3", "2/3", 0.3095], ["O", "2d", "1/3", "2/3", 0.1446], ["O", "6g", 0.0753, 0.3609, 0.3661]], "relaxed_in": "r²SCAN+U (U = 2.5 eV on Fe)", "starting_structure": "a calculated one from the Materials Project"}, "values": {"sites": {"Cs": {"Vzz_1e21_V_per_m2": 5.02, "asymmetry": 0.0, "isotope": "133Cs", "quadrupole_coupling_size_MHz": 0.417, "highest_NQR_line_MHz": 0.089}, "Fe": {"Vzz_1e21_V_per_m2": 0.068, "asymmetry": 0.74}, "S": {"Vzz_1e21_V_per_m2": -2.85, "asymmetry": 0.0, "isotope": "33S", "quadrupole_coupling_size_MHz": 4.79, "highest_NQR_line_MHz": 2.39}, "O1": {"Vzz_1e21_V_per_m2": 12.8, "asymmetry": 0.0, "Vzz_axis": "along c (towards a neighbouring S)", "isotope": "17O", "quadrupole_coupling_size_MHz": 7.94, "highest_NQR_line_MHz": 2.38}, "O2": {"Vzz_1e21_V_per_m2": 14.4, "asymmetry": 0.15, "Vzz_axis": "towards a neighbouring S", "isotope": "17O", "quadrupole_coupling_size_MHz": 8.94, "highest_NQR_line_MHz": 2.67}}}, "ground_state": {"method": "r²SCAN+U", "program": "dft", "energy_above_hull_meV_per_atom": 0, "magnetic_order": "antiferromagnetic"}, "notes_on_the_results": {"notes": ["By Löwdin's projections, O1's p orbital along the axis of Vzz holds 1.44 electrons, and the two across it 1.75 each on average; O2's p orbital along the axis of Vzz holds 1.46 electrons, and the two across it 1.80 each on average. These counts move charge from anions to cations, so they compare only between sites with like neighbours, and to about 0.03 electron. In our tests such counts followed large changes of a gradient, but not always those of about 10%."]}, "run_times": {"this_property": ["r²SCAN+U single point with electric field gradients (24 atoms, 144 k-points, spin-polarised): 31 s on 16 vCPUs (AMD EPYC).", "r²SCAN+U single point (24 atoms, 144 k-points, spin-polarised): 45 s on 16 vCPUs (AMD EPYC).", "Together these used 20 vCPU-minutes."]}}